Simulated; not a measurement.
{"formula": "Sc2WRh9", "space_group": "P4/mmm", "property": "electric field gradients and quadrupole couplings", "method": {"name": "r²SCAN", "program": "dft", "known_error": "In our tests on 74 crystals, 83 quadrupole couplings of various elements lay typically 10% from the measured ones, and within 25% four times in five, though small ones can be far off."}, "notes": ["The gradients are for atoms at rest. Vzz is the tensor's principal value of largest size. A coupling is the size of eQVzz/h, for the isotope's tabulated quadrupole moment Q (Stone, IAEA, INDC(NDS)-0833, 2021). A site's number counts its element's sites in the structure's order.", "Spin–orbit coupling is left out, which can move the gradients at and beside W. In our tests it moved some heavy elements' by next to nothing, and Bi's in Bi₂Se₃ by over half.", "We haven't compared a gradient at W with measurement, so the known error doesn't cover it."], "caution": "Some of these results are doubtful; see the notes after them.", "values": {"sites": {"Sc": {"Vzz_1e21_V_per_m2": 0.46, "asymmetry": 0.0, "Vzz_axis": "along c", "isotope": "45Sc", "quadrupole_coupling_size_MHz": 2.46, "highest_NQR_line_MHz": 0.527}, "W": {"Vzz_1e21_V_per_m2": -2.71, "asymmetry": 0.0}, "Rh1": {"Vzz_1e21_V_per_m2": -2.04, "asymmetry": 0.0}, "Rh2": {"Vzz_1e21_V_per_m2": -5.52, "asymmetry": 0.42}, "Rh3": {"Vzz_1e21_V_per_m2": -5.18, "asymmetry": 0.0}, "Rh4": {"Vzz_1e21_V_per_m2": -3.29, "asymmetry": 0.23}}}, "structure": {"cell": {"a": 3.869, "c": 11.672}, "sites": [["Sc", "2g", 0, 0, 0.3333], ["W", "1a", 0, 0, 0], ["Rh", "1c", 0.5, 0.5, 0], ["Rh", "2e", 0, 0.5, 0.5], ["Rh", "2h", 0.5, 0.5, 0.3303], ["Rh", "4i", 0, 0.5, 0.1575]], "relaxed_in": "r²SCAN", "starting_structure": "a calculated one from the Alexandria database"}, "ground_state": {"method": "r²SCAN", "program": "dft", "energy_above_hull_meV_per_atom": 16, "magnetic_order": "none"}, "notes_on_the_results": {"notes": ["At W, Rh1, Rh2, Rh3 and Rh4, a coarser mesh of k-points may change the gradient by up to a quarter, or by 0.04 × 10²¹ V/m² where it is small."]}, "run_times": {"this_property": ["r²SCAN single point with electric field gradients (12 atoms, 1,152 k-points): 18 s on 16 vCPUs (AMD EPYC).", "r²SCAN single point with electric field gradients (12 atoms, 486 k-points): 23 s on 4 vCPUs (AMD EPYC).", "Together these used 6.3 vCPU-minutes."]}}